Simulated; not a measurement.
{"formula": "Pd5Zn2P", "space_group": "Pbam", "property": "Bader charges", "method": {"name": "r²SCAN, with Bader's analysis of the density", "program": "our DFT code", "known_error": "In our tests on over 100 crystals, our DFT code's and VASP's mean charges of an element differed by 0.01 e in the median, and by about 0.3 e at most, in perchlorates, where our DFT code's match a calculation with all the electrons."}, "notes": ["Sites are numbered by element in the order of the structure's list, and are given only where an element's atoms differ by 0.05 e or more.", "A Bader charge is not an oxidation state: in a salt it's usually smaller, and in an alloy it also counts how the atoms share the space.", "Our own script averages the atoms' charges, and gives any maximum of the density on a bond between two like atoms of a non-metal or metalloid to those atoms.", "Electrons between the atoms, as in an electride, count as an atom's unless the density has a maximum there."], "structure": {"cell": {"a": 5.626, "b": 10.239, "c": 3.959}, "sites": [["Pd", "2a", 0, 0, 0], ["Pd", "4g", 0.1107, 0.2792, 0], ["Pd", "4h", 0.1777, 0.5932, 0.5], ["Zn", "4h", 0.1186, 0.846, 0.5], ["P", "2c", 0, 0.5, 0]], "relaxed_in": "r²SCAN", "starting_structure": "a calculated one from the Alexandria database"}, "values": {"mean_charges_e": {"Pd": -0.21, "Zn": 0.52, "P": 0.03}, "charges_of_unlike_sites_e": {"Pd1": -0.24, "Pd2": -0.24, "Pd3": -0.18}, "mean_basin_volumes_Å3": {"Pd": 15.8, "Zn": 11.1, "P": 12.9}}, "ground_state": {"method": "r²SCAN", "program": "our DFT code", "energy_above_hull_meV_per_atom": 25, "magnetic_order": "none"}, "run_times": {"this_property": ["Our DFT code, r²SCAN single point with Bader charges (16 atoms, 392 k-points): 32 s on 16 vCPUs (Intel Xeon)."]}}